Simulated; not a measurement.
{"formula": "PdBrCl3", "space_group": "P1", "property": "relaxed structure and formation energy", "method": {"name": "r²SCAN+rVV10", "program": "dft", "known_error": "On layered crystals in our tests, it missed measured formation enthalpies by 0.08 eV per atom and volumes by 1.9% on average. Its competing phases and elements may have used any of our builds. Put on one zero, their energies agreed within 0.13 meV per atom in nine of ten, but about one magnetic run in fifty ended in another state."}, "notes": ["The hull is built from a list of measured and predicted phases of these elements, in the same method. Most of those were relaxed by a learned potential and then loosely by DFT, which in a few left the potential's cell as it was.", "In our tests the cohesive energies of 22 transition metals missed by 0.4 eV per atom on average, and a compound carries its elements' errors in proportion.", "A label such as Pd1 counts that element's sites, in the structure's order.", "The formation energy is relative to fcc Pd (ferromagnetic in r²SCAN+rVV10, unlike the real metal; the moments lower that metal by about 10 meV per Pd atom), solid Br₂ and Cl₂ molecules.", "Our list of phases has no other structure of this formula, so none was compared."], "caution": "Some of these results are doubtful; see the notes after them.", "structure": {"cell": {"a": 5.771, "b": 6.297, "c": 7.175, "alpha": 82.17, "beta": 78.81, "gamma": 78.49}, "sites": [["Pd", "1a", 0, 0, 0], ["Pd", "1a", 0.0986, 0.4902, 0.7538], ["Br", "1a", 0.1283, 0.1434, 0.264], ["Br", "1a", 0.7614, 0.3625, 0.423], ["Cl", "1a", 0.2396, 0.6789, 0.0825], ["Cl", "1a", 0.3068, 0.136, 0.7634], ["Cl", "1a", 0.4195, 0.6277, 0.5751], ["Cl", "1a", 0.6827, 0.8995, 0.2102], ["Cl", "1a", 0.7688, 0.3457, 0.9239], ["Cl", "1a", 0.884, 0.8418, 0.7564]], "relaxed_in": "r²SCAN+rVV10", "before_relaxation": {"source": "a calculated one from the Alexandria database", "space_group": "P1", "cell": {"a": 6.417, "b": 6.419, "c": 8.257, "alpha": 80.05, "beta": 70.1, "gamma": 76.24}, "sites": [["Pd", "1a", 0, 0, 0], ["Pd", "1a", 0.128, 0.4877, 0.7717], ["Br", "1a", 0.0894, 0.1282, 0.2366], ["Br", "1a", 0.7489, 0.3529, 0.4196], ["Cl", "1a", 0.2182, 0.6792, 0.0705], ["Cl", "1a", 0.3156, 0.1305, 0.7787], ["Cl", "1a", 0.4491, 0.6147, 0.5987], ["Cl", "1a", 0.6748, 0.9104, 0.1978], ["Cl", "1a", 0.8004, 0.3503, 0.9268], ["Cl", "1a", 0.9313, 0.8426, 0.7802]]}}, "values": {"formation_energy_eV_per_atom": -0.481, "energy_above_hull_meV_per_atom": 47, "cohesive_energy_eV_per_atom": 2.45, "band_gap_eV": 0.6, "gap_is_direct": false, "least_direct_gap_eV": 0.61, "density_g_per_cm3": 3.9, "volume_Å3_per_atom": 24.93, "magnetic_order": "none", "dimensions_of_bonding": 2, "is_polar": true, "nearest_neighbours_Å": {"Pd–Cl": 2.27, "Br–Br": 2.45}, "neighbours": {"Pd1": "5 Cl at 2.27 to 2.41 Å and 1 Br at 2.50 Å [PdCl₅Br octahedron, angles 83 to 95°]", "Pd2": "5 Cl (4 at 2.29 to 2.33 and 1 at 3.09 Å) [PdCl₄ square, angles 86 to 93°]", "Br1": "1 Br at 2.45 Å and 1 Pd at 2.50 Å (Br–Br–Pd 105°)", "Br2": "1 Br at 2.45 Å and 1 Cl at 2.49 Å (Br–Br–Cl 172°)", "Cl1": "2 Pd at 2.29 and 3.09 Å (88° apart)", "Cl2, Cl5 and Cl6": "2 Pd at 2.31 to 2.41 Å (93 to 107° apart)", "Cl3": "1 Pd at 2.29 Å and 1 Br at 2.49 Å (Pd–Cl–Br 117°)", "Cl4": "1 Pd at 2.27 Å"}, "shortest_distances_of_other_pairs_Å": {"Pd–Pd": 3.43}, "lowest_mixture_of_other_formulas": [{"formula": "PdCl3", "space_group": "C2/c", "share_of_atoms": 0.8, "formation_energy_eV_per_atom": -0.661, "structure_is_by_analogy": true}, {"formula": "Br2", "share_of_atoms": 0.2}], "energy_above_that_mixture_meV_per_atom": 47}, "notes_on_the_results": {"notes": ["DFT reaches this structure both by itself and after a learned potential has taken the relaxation's first steps. No distortion of lower symmetry was looked for, except any that an order of spins or orbitals brings, so the crystal may be unstable against one.", "With a gap as narrow as this crystal's, r²SCAN+rVV10 can put the wrong valley lowest, as it does in Ge.", "Through its 5 Cl, each Pd shares edges with 2 Pd. That count leaves out Br.", "The strongest bonds, judged by their lengths, form layers, and the shortest contact between those is Br–Cl at 3.24 Å.", "No moments survive from a start with parallel spins.", "The band gap is indirect, from the zone-boundary point k = (0.5, 0, 0) to the zone-boundary point k = (0.5, 0, 0.5). The least direct gap lies at the zone-boundary point k = (0.5, 0.5, 0.5). Here k is in the reciprocal axes of the conventional cell.", "In our tests on compounds of Rh, Ir, Pd, Pt or Au with oxygen or a halogen, so narrow a gap in r²SCAN+rVV10 was typically 45 to 65% narrower than HSE06's, which may itself be too wide."]}, "run_times": {"relaxation_and_ground_state": ["The learned potential PET-MAD, first guess at the structure, which DFT may not use (10 atoms): 18 s on 4 vCPUs (Intel Xeon).", "r²SCAN+rVV10 single point, 4 runs (10 atoms): from 11 s (40 k-points, spin-polarised) to 17 s (45 k-points, spin-polarised) on 16 vCPUs (Intel Xeon), summing to 57 s.", "r²SCAN+rVV10 relaxation, 5 runs (10 atoms): from 7 s (45 k-points, 2 steps) to 23 s (75 k-points, 10 steps) on 16 vCPUs (Intel Xeon), summing to 67 s.", "r²SCAN+rVV10 single point with band energies, 3 runs (10 atoms, 96 k-points): from 12 s (bands at 37 k-points) to 23 s (bands at 276 k-points) on 16 vCPUs (Intel Xeon), summing to 47 s.", "Together these used 47 vCPU-minutes."]}}